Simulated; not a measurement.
{"formula": "RbPbGaF6", "space_group": "P312", "property": "electric field gradients and quadrupole couplings", "method": {"name": "r²SCAN", "program": "dft", "known_error": "In our tests on 74 crystals, 83 quadrupole couplings of various elements lay typically 10% from the measured ones, and within 25% four times in five, though small ones can be far off."}, "notes": ["The gradients are for atoms at rest. Vzz is the tensor's principal value of largest size. A coupling is the size of eQVzz/h, for the isotope's tabulated quadrupole moment Q (Stone, IAEA, INDC(NDS)-0833, 2021).", "Spin–orbit coupling is left out, which can move the gradients at and beside Pb. In our tests it moved some heavy elements' by next to nothing, and Bi's in Bi₂Se₃ by over half.", "We haven't compared a gradient at Pb with measurement, so the known error doesn't cover it.", "The remaining notes are on the crystal's structure and ground state.", "Without spin–orbit coupling, the gap in r²SCAN of a halide of Tl or Pb is typically about 10% too narrow.", "With spin–orbit coupling a gap in r²SCAN is usually too narrow, so it needn't be nearer the real one than the gap without."], "structure": {"cell": {"a": 5.967, "c": 5.616}, "sites": [["Rb", "1a", 0, 0, 0], ["Pb", "1d", "1/3", "2/3", 0.5], ["Ga", "1f", "2/3", "1/3", 0.5], ["F", "6l", 0.4083, 0.0662, 0.6926]], "relaxed_in": "r²SCAN", "starting_structure": "a calculated one from the Alexandria database"}, "values": {"sites": {"Rb": {"Vzz_1e21_V_per_m2": -1.13, "asymmetry": 0.0, "isotope": "87Rb", "quadrupole_coupling_size_MHz": 3.66, "highest_NQR_line_MHz": 1.83}, "Pb": {"Vzz_1e21_V_per_m2": 18.4, "asymmetry": 0.0}, "Ga": {"Vzz_1e21_V_per_m2": 0.74, "asymmetry": 0.0, "Vzz_axis": "along c", "isotope": "69Ga", "quadrupole_coupling_size_MHz": 3.04, "highest_NQR_line_MHz": 1.52}, "F": {"Vzz_1e21_V_per_m2": 8.07, "asymmetry": 0.41}}}, "ground_state": {"method": "r²SCAN", "program": "dft", "energy_above_hull_meV_per_atom": 59, "magnetic_order": "none"}, "notes_on_the_results": {"notes": ["By Löwdin's projections, Ga's p orbital along the axis of Vzz holds 0.35 electrons, and the two across it 0.38 each on average. These counts move charge from anions to cations, so they compare only between sites with like neighbours, and to about 0.03 electron. In our tests an imbalance of under 0.2 electron followed the gradient poorly."]}, "run_times": {"this_property": ["r²SCAN single point with electric field gradients (9 atoms, 7×7×7 k-mesh): 18 s on 4 vCPUs (Intel Xeon).", "r²SCAN single point (9 atoms, 7×7×7 k-mesh): 21 s on 4 vCPUs (Intel Xeon).", "Together these used 2.6 vCPU-minutes."]}}